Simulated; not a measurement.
{"material": "amorphous SiO₂", "defect": "Ta in place of Si", "method": "These results are calculated by density functional theory, in the hybrid HSE06 unless a key names another functional. The film is modelled by 6 periodic cells, with no surface, which were chosen from 12 for a low energy, a wide gap and few dangling bonds. First the learned potential PET-MAD-S 1.6 quenched them from the melt at about 80 K/ps, with springs to keep hot anions from pairing. r²SCAN then aged each by keeping whichever of over 100 local disturbances lowered it, and r²SCAN+rVV10 relaxed it to zero stress. Plain r²SCAN then relaxed its atoms once more. Each site is a random Si atom of a cell. The film only relaxes about the defect, and isn't melted or annealed with it, so an impurity that was there during growth may be bonded otherwise. Our plane-wave PAW DFT code relaxed each charge at fixed volume and spin, first in r²SCAN (500 eV) from distorted starts and from the neighbouring charges' structures, and then in HSE06 (450 eV) from the best of those, at the k-point (¼, ¼, ¼), with Γ too for the band edges. Spin–orbit coupling and zero-point motion are left out. Charged cells have Kumagai and Oba's correction, and vertical levels that of Gake et al., both in our own code, with the film's dielectric constants from perturbation theory in r²SCAN, at Γ in one to three of its cells.", "known_error": "In our tests, mostly on vacancies, H and main-group guests in oxides and nitrides, a site's thermodynamic level in HSE06 moved by 0.05 eV in VASP at the same structures (root mean square), by 0.2 in a cell four times as large, and by 0.2 with 60% more starts, which moved a mean of six sites by 0.1. Most hardly moved, and a few by 1 eV or more. Those starts moved HSE06's vertical levels by 0.4 eV, and formation energies in both HSE06 and r²SCAN by 0.2, apart from two sites in Si₃N₄. Where we compared them, HSE06's gaps of such cells lay from about 1.5 eV under measured ones (SiO₂ and AlN) to about 1 over (Nb₂O₅), so whether a level near an edge is in a real film's gap isn't settled.", "check_against_measurements": "In HSE06, eleven vertical levels in amorphous oxides were 0.9 eV from measured absorption, photoemission and detrapping energies (root mean square), which misses our bar of 0.6, though an absorption also has the attraction that these leave out. The error in a change was 1.2 eV, against 2.1 for predicting none. HSE06's thermodynamic levels in two silicate glasses failed against redox potentials in melts: under 80% of pairs were in order, and changes were worse than predicting none. A melt compensates each charge and these cells don't, and the errors follow the defect's charge, by about 1 eV for each unit.", "warnings": ["Some of these results are doubtful; see the notes after them."], "definitions": "A level is the Fermi level at which two relaxed charges are equal in energy, whatever barrier lies between them. A vertical level keeps the atoms of its first charge, and has no attraction between electron and hole. Each method's edges are its own highest filled and lowest empty levels of the same cell with nothing added. They can be tail states, and they and the film's own traps can lie on the miscoordinated atoms that a fast quench leaves. U is the level at which a charge gains an electron less that at which it loses one. It is given only at sites where every carrier is on or beside the defect, and the spin on the Ta changes in both steps with no bond between anions made or broken, so its mean needn't be the difference of the mean levels. A carrier counts as spread if under about half of it lies in a sphere of 15 atoms' volume. So small a cell can't hold a shallow, hydrogen-like state. A state with no unpaired electron is spin-restricted. Each method has its own state of each charge, which is the lowest that it found, except that one with a spread carrier has to be 0.7 eV lower to count, and one with a carrier trapped elsewhere 0.5 eV. Charges that weren't tried can be lower, as the film itself can trap further carriers. A bond is any contact within 0.45 Å of the covalent radii's sum that no third atom bridges at over 80°. Formation energies have the Fermi level at the method's own valence edge, and exchange atoms with bcc Ta and Si. They leave out what the glass itself gained, where undoing the defect shows a gain. If the Ta held all the change, its formal valence would be the charge plus 4. An atom's spin or share is that in its Voronoi cell.", "charges_tried": ["+1", "0", "−1"], "site": "5 of 6", "place_angstrom": [5.91, 3.77, 1.33], "bonds_of_the_Si_that_was_there_in_r2scan": "O at 1.61, O at 1.61, O at 1.62, O at 1.62 Å", "the_host_cells_atoms_by_number_of_bonds_in_r2scan": {"O": {"2": 72}, "Si": {"4": 36}}, "structure_before_relaxing_made_from_the_r2scan_host": {"lattice_angstrom": [[11.877, -0.06, -0.297], [-0.068, 11.385, -0.465], [-0.317, -0.476, 11.243]], "positions_angstrom": {"O1": [5.76, 6.25, 10.24], "O2": [6.48, -0.36, 7.38], "O3": [9.84, 4.15, 0.96], "O4": [4.8, 6.81, 7.69], "O5": [5.25, 3.54, -0.12], "O6": [11.4, 9.49, 7.95], "O7": [1.22, 1.02, 10.57], "O8": [0.94, 4.47, 8.99], "O9": [3.06, 2.71, 9.34], "O10": [4.76, 6.53, 3.7], "O11": [6.75, 5.13, 1.15], "O12": [8.39, 1.08, 6.36], "O13": [3.46, 5.29, 9.33], "O14": [11.2, 0.19, 5.59], "O15": [4.84, 10.05, 8.8], "O16": [8.43, 9.53, -0.23], "O17": [0.31, 7.93, 6.27], "O18": [10.52, 5.15, 7.31], "O19": [1.69, 4.62, 3.09], "O20": [1.73, 10.85, 5.32], "O21": [11.64, 9.66, 3.37], "O22": [7.74, 4.56, 10.16], "O23": [7.79, 10.16, 4.8], "O24": [3.38, 1.71, 6.04], "O25": [1.14, 8.69, 1.66], "O26": [3.09, -0.08, 7.99], "O27": [7.16, 10.96, 9.42], "O28": [11.54, 10.78, 1.01], "O29": [11.13, 3.67, 3.34], "O30": [5.88, 9.14, 3.41], "O31": [1.48, 3.14, 5.09], "O32": [8.21, 7.13, 0.59], "O33": [2.55, 6.49, 1.58], "O34": [5.38, 1.32, 9.15], "O35": [4.0, 4.14, 4.92], "O36": [0.9, 0.68, 3.74], "O37": [10.39, 8.42, 1.27], "O38": [9.08, 2.22, 2.79], "O39": [0.43, 2.06, 1.6], "O40": [10.5, 5.2, 9.89], "O41": [5.85, 4.47, 8.34], "O42": [8.43, 3.48, 5.41], "O43": [0.14, 6.98, 8.76], "O44": [8.76, 6.06, 5.4], "O45": [2.18, 11.55, 1.0], "O46": [9.72, 10.61, 9.69], "O47": [0.37, 5.49, 5.24], "O48": [2.37, 10.06, 9.78], "O49": [11.27, 2.87, 10.47], "O50": [2.61, 6.65, 6.09], "O51": [4.87, 4.12, 2.52], "O52": [2.78, 4.05, 7.15], "O53": [8.74, 4.79, 3.16], "O54": [9.83, 7.63, 7.18], "O55": [2.08, 3.88, 0.6], "O56": [8.58, 0.67, 0.89], "O57": [3.46, 8.61, 2.96], "O58": [8.94, 10.24, 7.17], "O59": [8.21, 9.15, 2.38], "O60": [2.93, 8.65, 7.65], "O61": [7.23, 0.16, 3.11], "O62": [4.5, 8.36, 5.51], "O63": [6.49, 4.88, 4.53], "O64": [12.04, 5.45, 0.88], "O65": [10.86, 0.6, 8.24], "O66": [10.53, 2.55, 6.63], "O67": [8.22, 3.13, 7.99], "O68": [8.02, 5.79, 7.86], "O69": [1.38, 7.4, 3.87], "O70": [1.12, 1.52, 7.31], "O71": [4.06, 1.26, -0.15], "O72": [6.72, 2.42, 1.75], "Si73": [2.38, 0.64, 6.76], "Si74": [1.17, 6.89, 5.38], "Si75": [8.08, 4.83, 4.62], "Si76": [5.0, 4.93, 3.92], "Si77": [8.91, 2.57, 6.63], "Si78": [0.38, 11.02, 4.43], "Si79": [1.68, 5.13, 1.58], "Si80": [2.34, -0.01, 11.17], "Si81": [4.96, 5.73, 8.9], "Si82": [11.41, 1.22, 6.86], "Si83": [0.97, 2.71, 0.21], "Si84": [2.16, 7.78, 2.51], "Si85": [0.64, 4.23, 4.26], "Si86": [2.52, 4.12, 8.73], "Si87": [3.27, 9.99, 8.44], "Si88": [7.87, 1.35, 2.16], "Si89": [11.62, 9.34, 1.76], "Si90": [11.41, 7.98, 7.39], "Si91": [10.19, 10.55, 8.15], "Si92": [8.62, 11.03, -0.79], "Si93": [7.47, 4.44, 8.57], "Si94": [5.99, -0.18, 8.91], "Si95": [4.7, 8.15, 3.91], "Si96": [9.28, 6.15, 6.92], "Si97": [3.75, 7.59, 6.74], "Si98": [-0.37, 5.43, 8.9], "Si99": [9.73, 3.69, 2.53], "Si100": [0.83, 0.6, 2.14], "Si101": [4.27, 1.99, 10.14], "Si102": [7.25, 6.03, -0.09], "Si103": [7.87, 10.96, 6.2], "Si104": [8.8, 8.56, 1.0], "Si105": [10.65, 4.21, 11.17], "Si106": [7.23, 10.04, 3.3], "Si107": [2.95, 3.27, 5.77], "Ta108": [5.91, 3.77, 1.33]}}, "gap_in_hse06_ev": 7.45, "gap_in_r2scan_ev": 6.3, "levels": [{"charges": "+1/0", "above_valence_edge_in_hse06_ev": 4.45, "below_conduction_edge_in_hse06_ev": 3.0, "above_valence_edge_in_r2scan_ev": 3.6}, {"charges": "0/−1", "above_valence_edge_in_hse06_ev": 6.24, "below_conduction_edge_in_hse06_ev": 1.21, "above_valence_edge_in_r2scan_ev": 5.34}], "vertical_levels": [{"from_charge": "+1", "to_charge": "0", "above_valence_edge_in_hse06_ev": 6.05, "below_conduction_edge_in_hse06_ev": 1.4}, {"from_charge": "0", "to_charge": "+1", "above_valence_edge_in_hse06_ev": 2.87, "below_conduction_edge_in_hse06_ev": 4.58}, {"from_charge": "0", "to_charge": "−1", "above_valence_edge_in_hse06_ev": 7.74, "below_conduction_edge_in_hse06_ev": -0.29, "notes_on_hse06": ["Here it lies within the conduction band."]}, {"from_charge": "−1", "to_charge": "0", "above_valence_edge_in_hse06_ev": 2.65, "below_conduction_edge_in_hse06_ev": 4.8}], "u_by_charge_in_hse06_ev": {"0": 1.79}, "states_in_hse06": [{"charge": "+1", "unpaired_electrons": 0, "lowest_of_the_charges_tried_at_fermi_levels": "below 4.45 eV", "formation_energy_in_r2scan_ev": -1.8, "correction_included_in_hse06_ev": 0.57, "bonds_of_the_added_Ta": "O at 1.82, O at 1.83, O at 1.84, O at 1.86 Å", "unpaired_electrons_tried_in_either_method": [0], "starts": {"HSE06": 1, "r²SCAN": 7}, "largest_force_ev_per_angstrom": 0.026, "relaxed_positions_of_atoms_that_moved_over_0.15_angstrom": {"O1": [5.9, 6.38, 10.01], "O2": [6.44, -0.58, 7.37], "O5": [5.39, 3.44, -0.19], "O8": [1.0, 4.51, 9.16], "O10": [4.7, 6.58, 3.85], "O11": [6.79, 5.46, 1.0], "O12": [8.31, 0.84, 6.33], "O16": [8.25, 9.59, -0.11], "O18": [10.63, 4.99, 7.36], "O22": [7.71, 4.49, 10.02], "O23": [7.84, 9.86, 4.84], "O28": [11.66, 10.88, 0.99], "O29": [11.03, 3.87, 3.4], "O32": [8.52, 7.12, 0.25], "O37": [10.45, 8.58, 1.15], "O38": [9.36, 2.04, 2.8], "O39": [0.52, 2.15, 1.71], "O42": [8.18, 3.18, 5.33], "O44": [9.0, 5.68, 5.27], "O45": [2.29, 11.66, 1.09], "O46": [9.69, 10.42, 9.68], "O51": [4.88, 4.24, 2.68], "O53": [8.39, 4.42, 3.05], "O54": [9.89, 7.45, 7.0], "O56": [8.71, 0.7, 0.81], "O58": [8.88, 10.04, 7.21], "O59": [8.22, 8.76, 2.4], "O61": [7.57, -0.1, 3.12], "O62": [4.45, 8.53, 5.51], "O63": [6.44, 4.97, 4.7], "O65": [10.74, 0.5, 8.22], "O66": [10.36, 2.42, 6.57], "O67": [8.06, 2.94, 7.92], "O68": [8.09, 5.6, 7.67], "O72": [6.92, 2.2, 1.96], "Si75": [8.0, 4.6, 4.62], "Si76": [4.94, 5.02, 4.14], "Si77": [8.75, 2.34, 6.57], "Si81": [5.0, 5.8, 8.77], "Si88": [8.14, 1.13, 2.23], "Si93": [7.43, 4.33, 8.43], "Si96": [9.41, 5.93, 6.81], "Si102": [7.39, 6.17, -0.34], "Si103": [7.83, 10.71, 6.2], "Si106": [7.36, 9.78, 3.31], "Ta108": [6.14, 3.8, 1.43]}}, {"charge": "0", "unpaired_electrons": 1, "carriers": "on or beside the defect", "lowest_of_the_charges_tried_at_fermi_levels": "above 4.45 eV and below 6.24 eV", "formation_energy_in_r2scan_ev": 1.8, "bonds_of_the_added_Ta": "O at 1.89, O at 1.89, O at 1.91, O at 1.91 Å", "atoms_with_most_spin": [{"atom": "Ta108", "spin": 0.74}], "unpaired_electrons_tried_in_either_method": [1], "starts": {"HSE06": 1, "r²SCAN": 11}, "largest_force_ev_per_angstrom": 0.034, "relaxed_positions_of_atoms_that_moved_over_0.15_angstrom": {"O1": [5.94, 6.46, 9.92], "O2": [6.47, -0.75, 7.3], "O4": [4.78, 6.85, 7.51], "O5": [5.71, 3.3, -0.5], "O8": [1.05, 4.51, 9.24], "O10": [4.7, 6.6, 3.94], "O11": [6.44, 5.53, 0.91], "O12": [8.27, 0.83, 6.37], "O15": [4.75, 9.92, 8.75], "O16": [8.26, 9.53, -0.15], "O18": [10.7, 4.99, 7.41], "O23": [7.94, 9.85, 4.8], "O24": [3.29, 1.73, 6.17], "O26": [2.93, -0.13, 8.06], "O28": [11.68, 10.85, 0.94], "O32": [8.44, 7.06, 0.33], "O34": [5.3, 1.1, 8.82], "O35": [4.02, 4.16, 5.13], "O37": [10.42, 8.56, 1.15], "O38": [9.21, 2.06, 2.75], "O41": [5.84, 4.5, 8.19], "O42": [8.17, 3.2, 5.36], "O44": [9.07, 5.68, 5.36], "O45": [2.32, 11.69, 1.05], "O46": [9.65, 10.45, 9.68], "O51": [4.94, 4.25, 2.8], "O52": [2.61, 4.1, 7.22], "O53": [8.5, 4.53, 3.13], "O54": [9.9, 7.43, 7.13], "O58": [8.94, 10.03, 7.19], "O59": [8.18, 8.75, 2.39], "O60": [2.79, 8.59, 7.72], "O61": [7.54, -0.12, 3.12], "O62": [4.33, 8.57, 5.53], "O63": [6.51, 5.07, 4.8], "O66": [10.33, 2.41, 6.6], "O67": [8.06, 2.93, 7.97], "O68": [8.14, 5.57, 7.75], "O72": [6.69, 2.07, 1.99], "Si75": [8.04, 4.65, 4.67], "Si76": [5.01, 5.03, 4.19], "Si77": [8.71, 2.35, 6.6], "Si81": [5.02, 5.81, 8.73], "Si88": [7.99, 1.14, 2.2], "Si94": [5.94, -0.39, 8.78], "Si96": [9.45, 5.91, 6.9], "Si101": [4.4, 1.88, 9.92], "Si102": [7.27, 6.16, -0.3], "Si103": [7.87, 10.67, 6.17], "Si106": [7.35, 9.77, 3.31]}}, {"charge": "−1", "unpaired_electrons": 0, "carriers": "on or beside the defect", "lowest_of_the_charges_tried_at_fermi_levels": "above 6.24 eV", "formation_energy_in_r2scan_ev": 7.13, "correction_included_in_hse06_ev": 0.24, "bonds_of_the_added_Ta": "O at 1.73, O at 1.91, O at 2.00, O at 2.00, Si at 2.69 Å", "other_minima": [{"uncorrected_energy_over_this_in_hse06_ev": 0.3, "unpaired_electrons": 0}, {"uncorrected_energy_over_this_in_hse06_ev": 0.92, "unpaired_electrons": 2}], "unpaired_electrons_tried_in_either_method": [0, 2], "starts": {"HSE06": 3, "r²SCAN": 14}, "largest_force_ev_per_angstrom": 0.017, "relaxed_positions_of_atoms_that_moved_over_0.15_angstrom": {"O1": [5.83, 6.43, 10.06], "O2": [6.48, -0.67, 7.36], "O5": [5.66, 3.39, -0.34], "O6": [11.4, 9.38, 8.09], "O11": [6.28, 5.47, 1.07], "O12": [8.3, 0.92, 6.46], "O16": [8.35, 9.55, -0.09], "O18": [10.68, 5.02, 7.39], "O23": [7.94, 9.93, 4.87], "O34": [5.38, 1.17, 8.93], "O38": [9.21, 2.09, 2.79], "O42": [8.28, 3.3, 5.47], "O44": [9.07, 5.81, 5.42], "O51": [3.96, 3.28, 1.94], "O53": [8.54, 4.58, 3.22], "O54": [9.9, 7.49, 7.24], "O55": [1.95, 4.04, 0.48], "O58": [8.97, 10.1, 7.24], "O59": [8.27, 8.85, 2.48], "O61": [7.51, -0.06, 3.2], "O62": [4.4, 8.48, 5.5], "O63": [6.55, 5.16, 4.95], "O66": [10.4, 2.44, 6.71], "O67": [8.12, 3.01, 8.07], "O68": [8.14, 5.63, 7.86], "O71": [4.14, 1.25, -0.28], "O72": [6.67, 2.18, 2.19], "Si75": [8.07, 4.73, 4.75], "Si76": [5.23, 4.95, 3.97], "Si77": [8.77, 2.42, 6.7], "Si88": [7.95, 1.21, 2.28], "Si94": [5.96, -0.34, 8.85], "Si96": [9.43, 5.98, 6.97], "Si101": [4.44, 1.95, 10.01], "Si102": [7.12, 6.1, -0.12], "Si103": [7.89, 10.75, 6.25], "Si106": [7.36, 9.83, 3.38], "Ta108": [5.61, 3.67, 1.63]}}], "notes_on_the_results": {"warnings": ["HSE06 often shares a hole between two O in silica, as at five of our six sites of Al there, where spin resonance finds it on one."]}}